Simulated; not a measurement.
{"formula": "RbCuAuCl6", "space_group": "P1", "property": "Mössbauer parameters", "of": {"nucleus": "197Au"}, "method": {"name": "r²SCAN+rVV10", "program": "dft", "known_error": "Those of linear gold(I) were 11 to 38% too small, and those of square-planar gold(III) up to 1.9 mm/s off, most of all where the measured one is near zero. These runs use the DFT code's usual PAW data, as the ground state did."}, "notes": ["The hyperfine field rests on the calculated magnetic order, leaves out its orbital and dipolar parts, which can be as large, and isn't given as a value. It has hardly been tested at this nucleus, and may be several times off.", "Spin–orbit coupling is left out, which can move the gradients at and beside Au. In our tests it moved some heavy elements' by next to nothing, and Bi's in Bi₂Se₃ by over half.", "The gradients are those of the magnetic state, whose order, uneven filling of the orbitals or slight distortion can give a site a gradient or an asymmetry that the structure's symmetry forbids.", "The remaining notes are on the crystal's structure and ground state.", "In our tests on five chlorides and bromides, the gap in r²SCAN with a U was up to 1.5 eV too narrow.", "r²SCAN+U+rVV10 can choose the wrong magnetic order, or give one to a crystal that really has none.", "Where Cu is beyond divalent, the gap and the moments can be false: r²SCAN with a U gave both to LaCuO₃, whose films are paramagnetic metals (Wang et al., arXiv:2504.07369, 2025)."], "caution": "The crystal's structure or ground state is in some doubt; see the notes after the results.", "values": {"sites": {"Au": {"isomer_shift_mm_per_s": null, "quadrupole_splitting_mm_per_s": 0.35, "Vzz_1e21_V_per_m2": 3.2, "asymmetry": 0.47, "Vzz_axis": "at 68° to its shortest bond (to Cl)", "contact_hyperfine_field_T": null}}}, "structure": {"cell": {"a": 5.553, "b": 5.894, "c": 8.025, "alpha": 92.14, "beta": 93.05, "gamma": 110.3}, "sites": [["Rb", "1a", 0, 0, 0], ["Cu", "1a", 0.763, 0.4618, 0.2684], ["Au", "1a", 0.4201, 0.5333, 0.5839], ["Cl", "1a", 0.0285, 0.3169, 0.6725], ["Cl", "1a", 0.1702, 0.6107, 0.2113], ["Cl", "1a", 0.4215, 0.2108, 0.405], ["Cl", "1a", 0.4451, 0.8526, 0.762], ["Cl", "1a", 0.6113, 0.3291, 0.0107], ["Cl", "1a", 0.8115, 0.7519, 0.4808]], "relaxed_in": "r²SCAN+U+rVV10 (U = 3 eV on Cu)", "starting_structure": "a calculated one from the Alexandria database"}, "ground_state": {"method": "r²SCAN+U+rVV10", "program": "dft", "energy_above_hull_meV_per_atom": 84, "magnetic_order": "ferromagnetic", "kind_of_order_is_decided_in_this_method": false}, "notes_on_the_results": {"notes": ["The parameters are for atoms at rest. Velocities are for the γ ray of 77.3 keV. They are calculated without the U, on the structure and in the magnetic order that r²SCAN+U+rVV10 gave. The splitting has the sign of eQVzz, for the ground level's tabulated quadrupole moment Q of +547 mb (Stone, IAEA, INDC(NDS)-0833, 2021).", "At Au the isomer shift comes out as +0.42 mm/s.", "At Au the calculation gives a contact hyperfine field of −2.5 T, counted as positive along the crystal's net spin moment.", "By Löwdin's projections in the DFT code, Au's d orbitals hold 9.24 electrons, and dxy + dx²−y² − (dxz + dyz)/2 − dz² is +0.29, with z along the axis of Vzz. These counts move charge from anions to cations, so they compare only between sites with like neighbours, and to about 0.03 electron. A positive imbalance makes Vzz more positive, but uneven p orbitals, which aren't counted, often outweigh it.", "The isomer shift is against a source in Pt, from the density at the nucleus by a straight line that is fitted to the measured shifts of 12 sites. It misses those by nearly a fifth of their range, so the shift isn't given as a value.", "The remaining notes are on the crystal's structure and ground state.", "The crystal's relaxation moved far from the starting structure.", "The magnetic order is undecided, since the lowest states are too close to rank with confidence.", "The electrons with a U may settle in several states, and this is the lowest that a search found in this cell."]}, "run_times": {"this_property": ["r²SCAN+rVV10 single point with electric field gradients (9 atoms, 168 k-points, spin-polarised): 75 s on 4 vCPUs (Intel Xeon).", "r²SCAN+rVV10 single point, 3 runs (9 atoms, spin-polarised): from 36 s to 87 s (both of those: 168 k-points) on 16 vCPUs, summing to 2.7 min.", "Together these used 48 vCPU-minutes."]}}